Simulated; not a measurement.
{"formula": "MgV5O12", "space_group": "P1", "property": "magnetic ground state among collinear orders", "method": {"name": "r²SCAN+U (U = 1 eV on V)", "program": "dft", "known_error": "On oxides and halides with a U in our tests, it told rightly whether a magnet has a net moment or is an antiferromagnet in 158 of 184, missed measured ordered moments by 0.3 μB on average, and gave an order to 10 of 11 that really have none. Its competing phases and elements may have used one too. Put on one zero, their energies agreed within 0.13 meV per atom in nine of ten, but about one magnetic run in fifty ended in another state."}, "notes": ["The moments are spins alone, and a site's is that within a sphere whose radius is about 0.4 of its atom's shortest bond.", "A label such as V1 counts that element's sites, in the structure's order.", "A U can give moments to a compound with one d electron that really has none, as it does the metal SrVO₃, and VO₂, whose ions really pair."], "caution": "Some of these results are doubtful; see the notes after them.", "values": {"magnetic_order": "ferromagnetic", "kind_of_order_is_decided_in_this_method": false, "net_moment_μB_per_formula_unit": 3.0, "magnetisation_T": 0.18, "site_moments_μB": {"V1": 0.65, "V2": 0.81, "V3": 0.1, "V4": 0.09, "V5": 0.74, "O1": -0.06, "O3": -0.11, "O4": -0.05, "O8": -0.03, "O12": -0.11}, "list_of_orders": [{"order": "spins opposed in none of the V2–V5 pairs at 3.05 Å, none at 3.15 Å, none of the V1–V5 pairs at 3.41 Å and all of the V1–V1 pairs at 5.22 Å", "energy_meV_per_magnetic_atom": -0.2}, {"order": "parallel spins", "energy_meV_per_magnetic_atom": 0}, {"order": "spins opposed in all of the V2–V5 pairs at 3.05 Å, all at 3.15 Å, none of the V1–V5 pairs at 3.41 Å and all of the V1–V1 pairs at 5.22 Å", "energy_meV_per_magnetic_atom": 3.4}, {"order": "spins opposed in none of the V2–V5 pairs at 3.05 Å, none at 3.15 Å, all of the V1–V5 pairs at 3.41 Å and all of the V1–V1 pairs at 5.22 Å", "energy_meV_per_magnetic_atom": 12.8}]}, "structure": {"cell": {"a": 4.841, "b": 5.22, "c": 7.583, "alpha": 96.5, "beta": 90.12, "gamma": 90.26}, "sites": [["Mg", "1a", -0.001, 0.0017, -0.0021], ["V", "1a", 0.015, 0.4387, 0.3085], ["V", "1a", 0.4881, 0.518, 0.0043], ["V", "1a", 0.4921, 0.9004, 0.7487], ["V", "1a", 0.5125, 0.9464, 0.2974], ["V", "1a", 0.9737, 0.4008, 0.7531], ["O", "1a", 0.1688, 0.3763, 0.0559], ["O", "1a", 0.1936, 0.0775, 0.7533], ["O", "1a", 0.1913, 0.7023, 0.3615], ["O", "1a", 0.3196, 0.2003, 0.3568], ["O", "1a", 0.3198, 0.5905, 0.7665], ["O", "1a", 0.3652, 0.8663, 0.0738], ["O", "1a", 0.6125, 0.8921, 0.5452], ["O", "1a", 0.6855, 0.5718, 0.214], ["O", "1a", 0.6912, 0.205, 0.8753], ["O", "1a", 0.7866, 0.7033, 0.8727], ["O", "1a", 0.8173, 0.0774, 0.2367], ["O", "1a", 0.877, 0.4009, 0.546]], "relaxed_in": "r²SCAN+U (U = 1 eV on V)", "starting_structure": "a calculated one from the Materials Project"}, "ground_state": {"method": "r²SCAN+U", "program": "dft", "energy_above_hull_meV_per_atom": 58}, "notes_on_the_results": {"notes": ["By their coarse meshes of k-points, the list's energies can be several meV off.", "Another structure of this formula, one from the Materials Project in space group C2, lies 18 meV per atom below the crystal.", "The magnetic order is undecided, since the lowest states are too close to rank with confidence. One of them has opposed spins and no net moment, and the values are for another. The pairs that O bridges at over 140° are V–O–V at 3.41 Å (143°).", "No state is clearly lower than this one, of those found from 34 collinear starts. The list's distances and energies, per magnetic atom, are from rougher runs with fewer k-points, on the structure relaxed from parallel spins. With the full k-points, and relaxed only where that promised a gain, the best other state lies 0.2 meV per magnetic atom lower. That is so slight that parallel spins are shown by convention. The gap depends on the order: in r²SCAN+U and on the same k-points, another state, with opposed spins and no net moment, has a gap that is 0.18 eV wider. The list leaves out further states, from +3.9 up. The atoms that count as magnetic here are 3/5 of the V.", "The electrons with a U may settle in several states, and this is the lowest that a search found in this cell."]}}